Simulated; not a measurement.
{"formula": "Ca2Pt6GeP", "space_group": "Pmmn", "property": "optical response and colour of a metal", "method": {"name": "r²SCAN", "program": "dft", "known_error": "In our tests on 21 metals, its reflectance near 633 nm missed the measured one by 4 percentage points in the median, but by 19 to 28 in copper, TiN and AuAl₂, and in an earlier test by 38 in VN."}, "notes": ["The spectrum is that of independent particles, without local fields or spin–orbit coupling. The free electrons' damping isn't calculated, but taken as 0.1 eV. The transitions between bands are smeared by 0.1 eV, and their lifetimes, which would smooth peaks and dips, are left out.", "A reflectance is a flat surface's at normal incidence, and the colour is that of its mirror reflection in daylight. They and ε are means over polarisations. The film is free-standing and has that mean ε, and the sunlight is AM1.5G. The sphere is far smaller than the wavelength, and a value for a range is a mean over photon energy. The dip is the lowest clear local minimum from 390 to 750 nm, and its place is only rough.", "The lowest plasmon is taken as the first energy at which ε₁ rises through zero with an ε₂ under 2, or under 5 if that zero is sharp. The strongest peak of energy loss can lie far higher. Over 8 eV ε₁ often grazes zero, so the plasmon can be many eV wide, and another zero could have counted. Its energy hasn't been tested against measurement."], "structure": {"origin_choice": 2, "cell": {"a": 5.558, "b": 8.513, "c": 8.039}, "sites": [["Ca", "4e", 0.25, 0.5142, 0.2235], ["Pt", "4e", 0.25, 0.5029, 0.6186], ["Pt", "4f", 0.0019, 0.25, 0.5043], ["Pt", "4f", 0.0052, 0.25, 0.0287], ["Ge", "2a", 0.25, 0.25, 0.7729], ["P", "2b", 0.25, 0.75, 0.7477]], "relaxed_in": "r²SCAN", "starting_structure": "a calculated one from the Alexandria database"}, "values": {"unscreened_plasma_energy_of_free_electrons_eV": 3.52, "least_unscreened_plasma_energy_over_polarisations_eV": 3.15, "polarisation_of_plasmon_and_onset": "along a", "lowest_plasmon_eV": 11.59, "interband_onset_eV": null, "reflectance_percent": {"450 nm": 53, "550 nm": 52, "633 nm": 49, "650 nm": 50}, "permittivity_at_633_nm": {"ε1": 0.09, "ε2": 16}, "dip_in_reflectance": {"wavelength_nm": 620, "reflectance_percent": 49}, "interband_ε2": {"0.5 eV": 98, "0.75 eV": 58, "1 eV": 31, "1.25 eV": 20, "1.5 eV": 16, "2 eV": 16, "3 eV": 10, "5 eV": 5.4}, "colour_CIELAB": {"L*": 77, "a*": -3, "b*": -1, "C*": 3}, "sunlight_absorbed_by_an_opaque_piece_percent": 40, "daylight_through_a_10_nm_film_percent": 26, "width_of_hyperbolic_range_eV": 0.0, "absorption_of_a_small_sphere_in_water_um2_per_um3": {"400 to 700 nm": 19, "700 to 1350 nm": 6.7}, "mean_interband_ε2_from_800_to_2500_nm": 40}, "ground_state": {"method": "r²SCAN", "program": "dft", "energy_above_hull_meV_per_atom": 60, "magnetic_order": "none"}, "notes_on_the_results": {"notes": ["The free electrons' plasma energy is 3.52 eV (3.7 along a, 3.7 along b and 3.2 along c). The plasmon is given for light polarised along a, where the crystal conducts best. That polarisation's ε₁ first rises through zero at 1.37 eV, but with an ε₂ of 18 that is too damped to count as a plasmon. The lowest zero that is sharp, or has little loss, is the plasmon at 11.59 eV.", "For light polarised along a, the ε₂ of the transitions between bands is already over 1 at 0.3 eV, the lowest energy that is looked at, so no onset is given. A clear window, in which it stays under 1 just above the plasmon, is looked for only where the plasmon lies under 5 eV.", "At 633 nm, by axis, ε is −0.83 + 21i along a, 1.2 + 13i along b and −0.10 + 14i along c. Depending on the polarisation, it reflects 55% along a, 45% along b and 48% along c, a contrast of 10 points.", "The absorption of a small sphere of it in water has no strong, clear peak between 0.5 and 5 eV, but rises to 74 μm² per μm³ by 5 eV. The sphere's plasmon needs ε₁ near −3.5 and a small ε₂.", "From 6.49 eV to 8 eV, the highest that is looked at, ε₁ is negative for one polarisation and positive for another, and that is the widest of several such stretches. But to count as hyperbolic it has to be larger in size than ε₂ in both, and no such range is 0.05 eV wide. Within that stretch it comes nearest at 7.28 eV, where ε is 1.0 + 3.9i along a, 1.3 + 4.3i along b and −0.58 + 4.8i along c."]}, "run_times": {"this_property": ["r²SCAN single point with independent-particle optics (20 atoms, 160 k-points, 80-point k-mesh for the optics, 338 bands, k·p interpolation between the k-points): 2.5 min on 16 vCPUs (Intel Xeon)."]}}